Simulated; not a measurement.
{"formula": "Li3Sr2HgSb4", "space_group": "P-4m2", "property": "electric field gradients and quadrupole couplings", "method": {"name": "r²SCAN+rVV10", "program": "dft", "known_error": "These runs use's own PAW data, which differ from the ground state's."}, "notes": ["The gradients are for atoms at rest. Vzz is the tensor's principal value of largest size. A coupling is the size of eQVzz/h, for the isotope's tabulated quadrupole moment Q (Stone, IAEA, INDC(NDS)-0833, 2021). A site's number counts its element's sites in the structure's order.", "Spin–orbit coupling is left out, which can move the gradients at and beside Hg and Sb. In our tests it moved some heavy elements' by next to nothing, and Bi's in Bi₂Se₃ by over half.", "We haven't compared a gradient at Hg with measurement, so the known error doesn't cover it."], "caution": "Some of these results are doubtful; see the notes after them.", "structure": {"cell": {"a": 4.67, "c": 11.551}, "sites": [["Li", "1a", 0, 0, 0], ["Li", "2g", 0, 0.5, 0.3744], ["Sr", "2g", 0, 0.5, 0.7401], ["Hg", "1b", 0.5, 0.5, 0], ["Sb", "1c", 0.5, 0.5, 0.5], ["Sb", "1d", 0, 0, 0.5], ["Sb", "2g", 0, 0.5, 0.1475]], "relaxed_in": "r²SCAN+rVV10", "starting_structure": "a calculated one from the Alexandria database"}, "values": {"sites": {"Li1": {"Vzz_1e21_V_per_m2": -0.04, "asymmetry": 0.0, "isotope": "7Li", "quadrupole_coupling_size_MHz": 0.043, "highest_NQR_line_MHz": 0.022}, "Li2": {"Vzz_1e21_V_per_m2": -0.04, "asymmetry": 0.29, "isotope": "7Li", "quadrupole_coupling_size_MHz": 0.04, "highest_NQR_line_MHz": 0.02}, "Sr": {"Vzz_1e21_V_per_m2": -1.58, "asymmetry": 0.98, "isotope": "87Sr", "quadrupole_coupling_size_MHz": 11.6, "highest_NQR_line_MHz": 1.78}, "Hg": {"Vzz_1e21_V_per_m2": -1.09, "asymmetry": 0.0, "Vzz_axis": "along c", "isotope": "201Hg", "quadrupole_coupling_size_MHz": 10.2, "highest_NQR_line_MHz": 5.09}, "Sb1": {"Vzz_1e21_V_per_m2": -33.0, "asymmetry": 0.0, "isotope": "121Sb", "quadrupole_coupling_size_MHz": 434, "highest_NQR_line_MHz": 130}, "Sb2": {"Vzz_1e21_V_per_m2": -36.6, "asymmetry": 0.0, "isotope": "121Sb", "quadrupole_coupling_size_MHz": 481, "highest_NQR_line_MHz": 144}, "Sb3": {"Vzz_1e21_V_per_m2": -20.4, "asymmetry": 0.89, "isotope": "121Sb", "quadrupole_coupling_size_MHz": 267, "highest_NQR_line_MHz": 72.0}}}, "ground_state": {"method": "r²SCAN+rVV10", "program": "dft", "energy_above_hull_meV_per_atom": 0, "magnetic_order": "none"}, "notes_on_the_results": {"notes": ["At Li1, Li2, Sr, Sb1, Sb2 and Sb3, a coarser mesh of k-points may change the gradient by up to a quarter, or by 0.04 × 10²¹ V/m² where it is small.", "Where the asymmetry is near 1, Vzz's sign and axis say little."]}, "run_times": {"this_property": ["r²SCAN+rVV10 single point with electric field gradients (10 atoms, 1,568 k-points): 60 s on 4 vCPUs (Intel Xeon).", "r²SCAN+rVV10 single point with electric field gradients on a coarser k-mesh as a check (10 atoms, 768 k-points): 95 s on 4 vCPUs (Intel Xeon).", "Together these used 10 vCPU-minutes."]}}